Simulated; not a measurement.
{"formula": "Ag2Se", "space_group": "Cmcm", "property": "effective masses", "method": {"name": "r²SCAN without spin–orbit coupling or phonons, as the bare bands' conductivity masses, averaged over each edge's carriers at 300 K", "program": "The DFT code and BoltzTraP2 26.3.1", "known_error": "In our tests against HSE06 with spin–orbit coupling, r²SCAN's mean masses were 8% off for the electrons of 12 semiconductors and 13% off for the holes of nine, which were mostly too light."}, "notes": ["A carrier's mass is the harmonic mean over directions.", "The distance to the next band is the least at one k-point, among the states within 0.1 eV of the edge.", "Coordinates of k are in the reciprocal axes of the conventional cell.", "The remaining notes are on the crystal's structure and ground state.", "A crystal with this formula and space group has been made, but this one began from another, predicted structure, and needn't have the same arrangement of atoms.", "r²SCAN puts Cu's and Ag's filled d levels too high, so such a compound's gap is typically 0.6 to 1.1 eV too narrow, and can close."], "values": {"electron_mass_mₑ": 0.29, "electron_masses_by_direction_mₑ": {"along b": 0.19, "along a": 0.3, "along c": 0.53}, "electron_density_of_states_mass_mₑ": 0.46, "effective_density_of_conduction_states_at_300_K_per_cm3": 7.9e+18, "conduction_bottom_at": "near k = (0, 0.11, 0)", "distance_to_the_next_conduction_band_eV": 0.22, "hole_mass_mₑ": 0.51, "hole_masses_by_direction_mₑ": {"along a": 0.22, "along b": 1.2, "along c": 2.5}, "hole_density_of_states_mass_mₑ": 0.81, "effective_density_of_valence_states_at_300_K_per_cm3": 1.8e+19, "valence_top_at": "Γ", "distance_to_the_next_valence_band_eV": 0.26}, "measured": ["Measured on Ag2Se (P212121): electron mass 0.32 m_e.", "Measured on Ag2Se (P212121): electron mass 0.12 m_e.", "Measured on Ag2Se (P212121): electron mass 0.1 m_e (in equilibrium with selenium).", "Measured on Ag2Se (P212121): electron mass 0.19 m_e (in equilibrium with silver).", "Measured on Ag2Se (P212121): hole mass 0.54 m_e."], "structure": {"cell": {"a": 4.706, "b": 7.779, "c": 7.507}, "sites": [["Ag", "4a", 0, 0, 0], ["Ag", "4c", 0, 0.4323, 0.25], ["Se", "4c", 0, 0.783, 0.25]], "relaxed_in": "r²SCAN", "starting_structure": "a calculated one from the Open Quantum Materials Database"}, "ground_state": {"method": "r²SCAN", "program": "dft", "energy_above_hull_meV_per_atom": 18, "magnetic_order": "none"}, "notes_on_the_results": {"notes": ["The remaining notes are on the crystal's structure and ground state.", "The crystal lies 18 meV per atom above another structure of this formula, a measured one (COD 2230972) in space group P2_12_12_1."]}, "run_times": {"this_property": ["r²SCAN single point with band energies, 5 runs (6 atoms, 75 k-points): from 7 s (bands at 1 k-point) to 22 s (bands at 253 k-points) on 4 vCPUs (Intel Xeon), summing to 82 s.", "r²SCAN single point with band energies, 2 runs (6 atoms, 75 k-points, bands at 320 k-points): 8 to 12 s each on 16 vCPUs (Intel Xeon).", "BoltzTraP2, band interpolation and Boltzmann transport (6 atoms, 6 bands, 794 irreducible k-points): 37 s on 4 vCPUs (AMD EPYC).", "Together these used 13 vCPU-minutes."]}}